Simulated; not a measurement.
{"formula": "HgPbP14", "space_group": "Pnma", "property": "band gap", "method": {"name": "HSE06, without phonons or spin–orbit coupling, but for the values that name the coupling", "program": "dft", "known_error": "In our tests on 150 semiconductors to which it gave 1 to 4 eV, HSE06 missed the measured gap by 0.3 eV on average, and was up to about 1 eV too narrow in ionic ones."}, "notes": ["Whether the gap is direct is left open, since the calculated cell is nearly 3 copies of a smaller one, whose bands it folds together.", "The change that spin–orbit coupling makes to the gap is from HSE06 made self-consistent with it.", "In our tests on 16 gaps under 4 eV, HSE06 with the coupling was 0.2 eV narrower than measured on average, and it can be 1 eV narrower in an ionic crystal."], "caution": "The crystal's structure or ground state is in some doubt; see the notes after the results.", "values": {"band_gap_eV": 2.04, "gap_type": null, "least_direct_gap_eV": null, "band_gap_with_spin_orbit_eV": 1.99}, "structure": {"cell": {"a": 13.229, "b": 9.874, "c": 11.041}, "sites": [["Hg", "4c", 0.1851, 0.25, -0.0004], ["Pb", "4c", 0.3256, 0.25, 0.5917], ["P", "4c", 0.0279, 0.25, 0.8395], ["P", "4c", 0.0887, 0.25, 0.3936], ["P", "4c", 0.3276, 0.25, 0.8464], ["P", "4c", 0.4502, 0.25, 0.2233], ["P", "8d", 0.0249, 0.5766, 0.8472], ["P", "8d", 0.0799, 0.5784, 0.4107], ["P", "8d", 0.0598, 0.0831, 0.7128], ["P", "8d", 0.1387, 0.0484, 0.1357], ["P", "8d", 0.1788, 0.0771, 0.326]], "relaxed_in": "r²SCAN", "starting_structure": "a measured one from the Crystallography Open Database"}, "ground_state": {"method": "r²SCAN", "program": "dft", "energy_above_hull_meV_per_atom": 0, "band_gap_eV": 1.57, "band_gap_with_spin_orbit_eV": 1.54, "magnetic_order": "none"}, "notes_on_the_results": {"notes": ["The remaining notes are on the crystal's structure and ground state.", "The crystal's relaxation moved far from the starting structure.", "Its volume ends 6% larger than in the measured structure from which it began, which is beyond the usual error."]}, "run_times": {"this_property": ["HSE06 single point with band energies, 2 runs (64 atoms, 4 k-points): 47 s (bands at 1 k-point) and 77 s (bands at 8 k-points) on 32 vCPUs (AMD EPYC).", "HSE06+SOC single point with band energies (64 atoms, 4 k-points, bands at 1 k-point): 2.9 min on 32 vCPUs (AMD EPYC).", "Together these used 2.6 vCPU-hours."]}}